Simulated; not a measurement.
{"formula": "Y6Mg23", "space_group": "Fm-3m", "property": "relaxed structure and formation energy", "method": {"name": "r²SCAN", "program": "dft", "known_error": "On alloys and other crystals with few anions or none in our tests, it missed measured formation enthalpies by 0.05 eV per atom and volumes by 1.5% on average. Its competing phases and elements may have used any of our builds. Put on one zero, their energies agreed within 0.13 meV per atom in nine of ten, but about one magnetic run in fifty ended in another state."}, "notes": ["A learned potential took the relaxation's first steps, and DFT finished it. No distortion of lower symmetry was looked for, except any that an order of spins or orbitals brings, so the crystal may be unstable against one.", "The hull is built from a list of measured and predicted phases of these elements, in the same method. Most of those were relaxed by a learned potential and then loosely by DFT, which in a few left the potential's cell as it was.", "In our tests the cohesive energies of 22 transition metals missed by 0.4 eV per atom on average, and a compound carries its elements' errors in proportion.", "The states at the Fermi level are averaged over about 0.1 eV.", "A label such as Mg1 counts that element's sites, in the structure's order.", "The formation energy is relative to hcp Y (ferromagnetic in r²SCAN, unlike the real metal; the moments lower that metal by about 40 meV per Y atom) and hcp Mg.", "Our list of phases has no other structure of this formula, so none was compared."], "values": {"formation_energy_eV_per_atom": -0.072, "energy_above_hull_meV_per_atom": 13, "cohesive_energy_eV_per_atom": 2.28, "band_gap_eV": 0.0, "states_at_fermi_level_per_eV_per_atom": 0.59, "unenhanced_sommerfeld_coefficient_mJ_per_K2_per_mol_of_atoms": 1.39, "density_g_per_cm3": 2.52, "volume_Å3_per_atom": 24.82, "magnetic_order": "none", "dimensions_of_bonding": 3, "is_polar": false, "nearest_neighbours_Å": {"Mg–Mg": 2.9, "Y–Mg": 3.42}, "neighbours": {"Y": "12 Mg (4 at 3.42, 4 at 3.59 and 4 at 3.65 Å) and 4 Y at 3.89 Å", "Mg1": "8 Mg at 2.96 Å [cube]", "Mg2": "8 Mg (4 at 2.90 and 4 at 3.12 Å) and 4 Y at 3.65 Å [icosahedron]", "Mg3": "10 Mg at 2.96 to 3.42 Å and 3 Y at 3.59 Å", "Mg4": "9 Mg (3 at 2.90, 3 at 3.15 and 3 at 3.25 Å) and 3 Y at 3.42 Å [icosahedron]"}, "lowest_mixture_of_other_formulas": [{"formula": "Y2Mg7", "space_group": "Cmcm", "share_of_atoms": 0.931, "formation_energy_eV_per_atom": -0.092, "structure_is_by_analogy": true}, {"formula": "Mg", "share_of_atoms": 0.069}], "energy_above_that_mixture_meV_per_atom": 13}, "structure": {"cell": {"a": 14.226}, "sites": [["Y", "24e", 0.3068, 0, 0], ["Mg", "4a", 0, 0, 0], ["Mg", "24d", 0, 0.25, 0.25], ["Mg", "32f", 0.1203, 0.1203, 0.1203], ["Mg", "32f", 0.3307, 0.3307, 0.3307]], "relaxed_in": "r²SCAN", "before_relaxation": {"source": "a calculated one from the Alexandria database", "space_group": "Fm-3m", "cell": {"a": 14.244}, "sites": [["Y", "24e", 0.3063, 0, 0], ["Mg", "4a", 0, 0, 0], ["Mg", "24d", 0, 0.25, 0.25], ["Mg", "32f", 0.1201, 0.1201, 0.1201], ["Mg", "32f", 0.3317, 0.3317, 0.3317]]}}, "notes_on_the_results": {"notes": ["The relaxed crystal is itself among the listed phases, one built by analogy with a form of Y₆Zn₂₃.", "No lower state came from starting with parallel or opposed spins."]}, "run_times": {"relaxation_and_ground_state": ["The learned potential PET-MAD, first guess at the structure, which DFT may not use (29 atoms): 12 s on 4 vCPUs (AMD EPYC).", "r²SCAN single point, 2 runs (29 atoms): 9 s (4×4×4 k-mesh, light settings) and 26 s (16 k-points, spin-polarised) on 4 vCPUs.", "r²SCAN single point, 8 runs: from 7 s (29 atoms, 5×5×5 k-mesh) to 41 s (58 atoms, 32 k-points, spin-polarised, light settings) on 16 vCPUs, summing to 3.2 min.", "r²SCAN relaxation (29 atoms, 4×4×4 k-mesh, 5 steps): 20 s on 16 vCPUs (Intel Xeon).", "r²SCAN single point with band energies (29 atoms, 4×4×4 k-mesh, bands at 32 k-points): 15 s on 16 vCPUs (AMD EPYC).", "Together these used 64 vCPU-minutes."]}}